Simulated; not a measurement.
{"subject": "A step of wet etching: the Zr–N bond of ZrF₃–NHZr(OH)₃, attacked in water by F⁻, with 3 further water molecules", "context": "The cluster is a free molecule that stands for one site of the oxidised surface of a nitride of Zr, with no lattice to hold it. A metal starts with at most four neighbours here, fewer than it has in many solids, and so may react far more easily than its film. Its levels include its uptake of water, which is taken to be fast, so they aren't like for like with a nonmetal's. It can take up only the case's own few waters, which it shares with any second metal, so it may still have too few. The etchant is met in ammonium fluoride and buffered HF. Clusters and etchants are crossed systematically, so this needn't be a workable etch, and one step's rate isn't a film's etch rate.", "cluster_smiles": "[OH][Zr]([OH])([OH])[NH:2][Zr:1]([F])([F])[F]", "etchant_smiles": "[F-:3]", "numbered_atoms": "1 is the centre, 2 leaves it, and 3 or an atom like it attacks. Protons on N, O, S and halogens are free to move, so the names are of the starting forms.", "total_charge": -1, "method": {"search": "A learned potential (OrbMol-v2), with a correction for the solvent that we fitted to DFT, searched at random for the complexes, intermediates and saddles, with protons passing directly or by way of the other molecules. It kept only paths on which the named etchant breaks the named bond, though a water may bind the centre too, and which leave the cluster's other bonds whole. So an attack by another of the molecules, on another bond or on a capping group may be faster. It also left out structures with a further bridge to a metal, which can be much lower. Most of that search ran on a quicker network that we taught to copy the potential, which then refined the lowest. A second search tried more of the waters on each metal, and other ways of sharing them and their protons, at the minima and saddles of the likelier paths, and a third did so again at those that then seemed to decide the barrier. DFT converged those that seemed clearly lower, and ωB97M-V chose among them. B3LYP-D4 binds each of a metal's ligands about 10 kJ/mol more weakly than ωB97M-V. That, and its liking for H₃O⁺, were then allowed for in choosing those forms, the paths and the side wells. All structures are closed shells, so no path by way of radicals, or of the solid's own electrons and holes, was searched.", "structures_and_vibrations": "B3LYP-D4 in PySCF, in a C-PCM continuum of water with SMD's radii (but at least 2 Å for metals), then converged the lowest candidates, followed each saddle downhill to both its ends by relaxations in short steps, and gave the vibrations, by differences of its forces. Its basis is def2-SVP on H to F, and def2-TZVP on heavier atoms without the main groups' f functions, with diffuse functions on N, chalcogens and halogens. Every structure, vibration and energy here is from DFT or beyond. ", "energies": "Final energies are single points by PySCF, in the def2-TZVPD basis with density fitting, in SMD's continuum of water at 25 °C, with SMD18's radii for Br and I and at least 2 Å for each metal. Elements past Kr have def2's scalar-relativistic core potentials, and there is no other relativity, no spin–orbit coupling and no counterpoise correction. The second continuum is C-PCM, with 1.2 times the van der Waals radii (1.32 Å for H, and at least 2.4 Å for metals) and no surface tensions. The values in a vacuum are on the same structures. There most ions with two or more negative charges don't bind their last electrons, which only the basis holds in. CCSD(T) is a composite estimate of its basis limit in a vacuum, with ωB97M-V's solvation energy added: Hartree–Fock in quadruple zeta, MP2's correlation extrapolated from triple and quadruple zeta (both by PySCF), and Psi4's DLPNO-CCSD(T) less its local MP2 in triple zeta, with its normal cut-offs, but for a tight one on pairs and looser ones on triples. The bases are jun-cc-pV(n+d)Z for H, B to F and Al to Cl, cc-pwCVnZ for the d block, and aug-cc-pwCVnZ less its highest diffuse shell for the heavier p block, with core potentials from Cu on. The d block's outer cores and the heavier p block's d shells are correlated, and other cores are frozen. On 14 small reactions of ours, the local approximation was 0.014 eV (0.6% of their mean size) from canonical CCSD(T) on average, and at most 0.04 eV (3%), and bound every complex a little too weakly. ωB97M-V was repeated in def2-QZVPPD, as a check of the basis. Psi4 repeated ωB97M-V as a second code, with PCMSolver's IEF-PCM on the same spheres, in the median of five tilings. It began from PySCF's orbitals in a small basis, and took from PySCF SMD's surface tensions and any core potentials' integrals.", "charges_and_bond_orders": "Charges, Wiberg's bond orders (both in intrinsic atomic orbitals) and frontier levels are ωB97M-V's in SMD. Atoms are numbered by their lines in that point's own structure, and angles are in degrees.", "free_energies": "A free energy adds to each method's energy the zero-point and thermal terms of a rigid rotor and harmonic oscillator, with Grimme's free-rotor entropy for soft modes, at 1 mol/L. Each state is the lowest arrangement that was found for it, with no symmetry number or entropy of conformers, so values are for one bond. Changes of conformer and of hydrogen bonds, the moves of protons away from an intermediate's centre or within the reactants' and products' complexes, and a metal's uptake of water are all taken to be fast.", "barriers_and_rates": "The barrier is the largest rise in free energy along the path, from the separate reactants, their complex, or any intermediate that is reached before that rise's top. B3LYP-D4, with estimated thermal terms, judges which minima off the path are so reached. But where such a minimum seemed deep enough to raise the barrier, and its way in lay within about 30 kJ/mol of that top, ωB97M-V at 25 °C settles it for all methods. Every method's barrier is along the path that is lowest by ωB97M-V, which needn't be its own lowest. Rates are Eyring's, with no tunnelling or recrossing. The continuum is that of pure water at 25 °C at every temperature, which is a rough stand-in for a hot or concentrated bath, and its own entropy is counted in the energy. Bringing molecules together costs a gas's entropy here, so a barrier from the separate reactants probably grows too fast with temperature, by roughly 15 kJ/mol in 100 K, and these rates give no reliable activation energy."}, "known_errors": "These calculations missed their check against measurements, in every method. On 31 measured rates of molecules in water, ωB97M-V's barriers are 13 kJ/mol (17%) off on average, which is over a hundredfold in rate. It orders 49 of 53 clearly different pairs of molecules' rates rightly, but its differences are about as far off as the measured ones are large. Against 19 etch rates of Si, Ge and their compounds, each taken as one site's barrier, it's 27 kJ/mol (30%) off, and orders only 16 of 21 clear pairs rightly, so it doesn't predict selectivities. Its 22 activation energies are 30 kJ/mol (51%) too low on average. No molecule tested an oxidation, fluoride's attack on Si, or any bond of Si or Ge but Si–O, and nothing tested HfO₂, ZrO₂, a low-k film or any III–V compound but AlN. For metals, ωB97M-V's barriers are 15 kJ/mol (29%) too low on average for eight exchanges on dissolved Al and Ga. Against nine etch rates of metals' oxides they are 44 (54%) too low, and order only 8 of 14 clear pairs rightly. In our own tests, three new searches in place of the one, with an earlier and less thorough way of following them up, moved 102 barriers by 4 kJ/mol (6%) on average, 13 of them by over 10, and by at most 26. Converging and vibrating the structures again in a triple-zeta basis on every atom moved 21 smaller cases' barriers by 1.2 kJ/mol (1.4%) on average, and by at most 4. The forces leave out the grid's response. Adding it, on a finer grid, moved 34 structures' free energies by 0.3 kJ/mol on average (0.4% of a typical barrier), and by at most 3.", "separate_reactants": {"about": "The zero of every level is the cluster alone at 1 mol/L, and the etchant together with its waters at 1 mol/L, each in the continuum. Its metal has taken up no more water there, so the other levels include any that it then binds.", "cluster": {"centre": "Zr6", "centre's_charge": 1.94, "centre's_neighbours": [{"atoms": "Zr6–N5", "group": "NH(Zr), which leaves", "length_ang": 2.007, "bond_order": 1.05, "charge": -1.04, "hydrogen_bonds_accepted": 0}, {"atoms": "Zr6–F7", "group": "F", "length_ang": 1.962, "bond_order": 0.72, "charge": -0.56, "hydrogen_bonds_accepted": 0, "angle_from_the_leaving_atom": 108}, {"atoms": "Zr6–F8", "group": "F", "length_ang": 1.952, "bond_order": 0.76, "charge": -0.55, "hydrogen_bonds_accepted": 0, "angle_from_the_leaving_atom": 108}, {"atoms": "Zr6–F9", "group": "F", "length_ang": 1.961, "bond_order": 0.72, "charge": -0.56, "hydrogen_bonds_accepted": 0, "angle_from_the_leaving_atom": 107}], "highest_filled_eV": -9.809, "lowest_empty_eV": 0.483}, "etchant_with_its_waters": {"molecules": "F⁻ + 3 H₂O", "highest_filled_eV": -11.043, "imaginary_modes_counted_as_real_per_cm": ["44i"]}}, "mechanism": "binding first: the metal takes a new group, beside its waters or in place of one, and the bond breaks afterwards", "lowest_path_found": [{"point": "the reactants' complex", "molecules": "Zr₂H₁₀NO₆F₃ + F⁻", "free_energy_at_25_C_kJ_per_mol": {"ωB97M-V": -143.4, "PBE0-D3(BJ)": -122.6, "r²SCAN-D4": -143.9, "LC-ωPBE-D3(BJ)": -139.8, "ωB97M-V in C-PCM": -183.5}, "energy_without_thermal_terms_by_ωB97M-V_kJ_per_mol": -246.1, "centre": "Zr6", "centre's_charge": 1.81, "centre's_neighbours": [{"atoms": "Zr6–N5", "group": "NH₂(Zr), which leaves", "length_ang": 2.333, "bond_order": 0.4, "charge": -0.97, "hydrogen_bonds_accepted": 0}, {"atoms": "Zr6–F7", "group": "F", "length_ang": 2.043, "bond_order": 0.57, "charge": -0.61, "hydrogen_bonds_accepted": 1, "angle_from_the_leaving_atom": 82}, {"atoms": "Zr6–F8", "group": "F", "length_ang": 1.992, "bond_order": 0.68, "charge": -0.58, "hydrogen_bonds_accepted": 0, "angle_from_the_leaving_atom": 88}, {"atoms": "Zr6–F9", "group": "F", "length_ang": 2.014, "bond_order": 0.64, "charge": -0.6, "hydrogen_bonds_accepted": 0, "angle_from_the_leaving_atom": 173}, {"atoms": "Zr6–O11", "group": "OH", "length_ang": 2.004, "bond_order": 0.85, "charge": -0.9, "hydrogen_bonds_accepted": 0, "angle_from_the_leaving_atom": 88}, {"atoms": "Zr6–O12", "group": "OH₂", "length_ang": 2.289, "bond_order": 0.34, "charge": -0.75, "hydrogen_bonds_accepted": 0, "angle_from_the_leaving_atom": 90}]}, {"point": "saddle 1", "what": "Between the two ends of its descents, Zr6–F10 forms.", "unstable_mode_per_cm": "114i", "that_mode_mostly_changes": ["Zr6–F10"], "free_energy_at_25_C_kJ_per_mol": {"ωB97M-V": -129.0, "PBE0-D3(BJ)": -102.8, "r²SCAN-D4": -126.4, "LC-ωPBE-D3(BJ)": -124.7, "ωB97M-V in C-PCM": -177.6}, "energy_without_thermal_terms_by_ωB97M-V_kJ_per_mol": -223.2, "centre": "Zr6", "centre's_charge": 1.86, "centre's_neighbours": [{"atoms": "Zr6–N5", "group": "NH₂(Zr), which leaves", "length_ang": 2.252, "bond_order": 0.49, "charge": -1.0, "hydrogen_bonds_accepted": 0}, {"atoms": "Zr6–F7", "group": "F", "length_ang": 2.013, "bond_order": 0.62, "charge": -0.59, "hydrogen_bonds_accepted": 1, "angle_from_the_leaving_atom": 83}, {"atoms": "Zr6–F8", "group": "F", "length_ang": 2.007, "bond_order": 0.63, "charge": -0.59, "hydrogen_bonds_accepted": 1, "angle_from_the_leaving_atom": 83}, {"atoms": "Zr6–F9", "group": "F", "length_ang": 2.002, "bond_order": 0.66, "charge": -0.59, "hydrogen_bonds_accepted": 0, "angle_from_the_leaving_atom": 155}, {"atoms": "Zr6–F10", "group": "F", "length_ang": 3.167, "bond_order": 0.07, "charge": -0.7, "hydrogen_bonds_accepted": 2, "angle_from_the_leaving_atom": 87}, {"atoms": "Zr6–O11", "group": "OH", "length_ang": 1.959, "bond_order": 0.96, "charge": -0.82, "hydrogen_bonds_accepted": 0, "angle_from_the_leaving_atom": 101}]}, {"point": "intermediate 1", "what": "an intermediate with the bond whole, and a new group other than water on the metal", "molecules": "Zr₂H₁₀NO₆F₄⁻", "free_energy_at_25_C_kJ_per_mol": {"ωB97M-V": -207.6, "PBE0-D3(BJ)": -174.1, "r²SCAN-D4": -198.1, "LC-ωPBE-D3(BJ)": -202.7, "ωB97M-V in C-PCM": -272.4}, "energy_without_thermal_terms_by_ωB97M-V_kJ_per_mol": -294.0, "centre": "Zr6", "centre's_charge": 1.84, "centre's_neighbours": [{"atoms": "Zr6–N5", "group": "NH₂(Zr), which leaves", "length_ang": 2.297, "bond_order": 0.44, "charge": -1.01, "hydrogen_bonds_accepted": 0}, {"atoms": "Zr6–F7", "group": "F", "length_ang": 2.022, "bond_order": 0.63, "charge": -0.61, "hydrogen_bonds_accepted": 0, "angle_from_the_leaving_atom": 174}, {"atoms": "Zr6–F8", "group": "F", "length_ang": 2.03, "bond_order": 0.6, "charge": -0.62, "hydrogen_bonds_accepted": 0, "angle_from_the_leaving_atom": 86}, {"atoms": "Zr6–F9", "group": "F", "length_ang": 2.06, "bond_order": 0.53, "charge": -0.59, "hydrogen_bonds_accepted": 1, "angle_from_the_leaving_atom": 85}, {"atoms": "Zr6–F10", "group": "F", "length_ang": 2.008, "bond_order": 0.64, "charge": -0.61, "hydrogen_bonds_accepted": 0, "angle_from_the_leaving_atom": 91}, {"atoms": "Zr6–O11", "group": "OH", "length_ang": 2.086, "bond_order": 0.62, "charge": -0.87, "hydrogen_bonds_accepted": 1, "angle_from_the_leaving_atom": 89}]}, {"point": "saddle 2", "what": "Between the two ends of its descents, Zr6–N5 breaks.", "unstable_mode_per_cm": "78i", "that_mode_mostly_changes": ["N5–Zr6"], "free_energy_at_25_C_kJ_per_mol": {"ωB97M-V": -130.9, "PBE0-D3(BJ)": -103.5, "r²SCAN-D4": -127.6, "LC-ωPBE-D3(BJ)": -121.0, "ωB97M-V in C-PCM": -183.3}, "energy_without_thermal_terms_by_ωB97M-V_kJ_per_mol": -220.7, "centre": "Zr6", "centre's_charge": 1.89, "centre's_neighbours": [{"atoms": "Zr6–N5", "group": "NH₂(Zr), which leaves", "length_ang": 3.471, "bond_order": 0.05, "charge": -0.98, "hydrogen_bonds_accepted": 0}, {"atoms": "Zr6–F7", "group": "F", "length_ang": 2.005, "bond_order": 0.61, "charge": -0.61, "hydrogen_bonds_accepted": 0, "angle_from_the_leaving_atom": 60}, {"atoms": "Zr6–F8", "group": "F", "length_ang": 2.012, "bond_order": 0.63, "charge": -0.61, "hydrogen_bonds_accepted": 0, "angle_from_the_leaving_atom": 97}, {"atoms": "Zr6–F9", "group": "F", "length_ang": 1.977, "bond_order": 0.7, "charge": -0.58, "hydrogen_bonds_accepted": 0, "angle_from_the_leaving_atom": 172}, {"atoms": "Zr6–F10", "group": "F", "length_ang": 2.065, "bond_order": 0.51, "charge": -0.61, "hydrogen_bonds_accepted": 1, "angle_from_the_leaving_atom": 82}, {"atoms": "Zr6–O11", "group": "OH", "length_ang": 1.965, "bond_order": 0.92, "charge": -0.89, "hydrogen_bonds_accepted": 0, "angle_from_the_leaving_atom": 72}]}, {"point": "the products' complex", "molecules": "ZrH₃O₂F₄⁻ + ZrH₇NO₄", "free_energy_at_25_C_kJ_per_mol": {"ωB97M-V": -236.6, "PBE0-D3(BJ)": -212.0, "r²SCAN-D4": -235.3, "LC-ωPBE-D3(BJ)": -232.4, "ωB97M-V in C-PCM": -286.3}, "energy_without_thermal_terms_by_ωB97M-V_kJ_per_mol": -325.5, "centre": "Zr6", "centre's_charge": 1.83, "centre's_neighbours": [{"atoms": "Zr6–N5", "group": "NH₃(Zr), which leaves", "length_ang": 6.198, "bond_order": 0, "charge": -0.81, "hydrogen_bonds_accepted": 0}, {"atoms": "Zr6–F7", "group": "F", "length_ang": 2.014, "bond_order": 0.62, "charge": -0.62, "hydrogen_bonds_accepted": 0}, {"atoms": "Zr6–F8", "group": "F", "length_ang": 2.037, "bond_order": 0.56, "charge": -0.6, "hydrogen_bonds_accepted": 1}, {"atoms": "Zr6–F9", "group": "F", "length_ang": 2.015, "bond_order": 0.62, "charge": -0.62, "hydrogen_bonds_accepted": 0}, {"atoms": "Zr6–F10", "group": "F", "length_ang": 2.044, "bond_order": 0.56, "charge": -0.6, "hydrogen_bonds_accepted": 1}, {"atoms": "Zr6–O11", "group": "OH₂", "length_ang": 2.296, "bond_order": 0.32, "charge": -0.75, "hydrogen_bonds_accepted": 0}, {"atoms": "Zr6–O12", "group": "OH", "length_ang": 2.007, "bond_order": 0.84, "charge": -0.88, "hydrogen_bonds_accepted": 0}]}], "barrier": {"at_25_C_kJ_per_mol": {"ωB97M-V": 76.6, "PBE0-D3(BJ)": 70.6, "r²SCAN-D4": 70.5, "LC-ωPBE-D3(BJ)": 81.7, "ωB97M-V in C-PCM": 89.1}, "range_over_the_methods_kJ_per_mol": 18.6, "that_range_as_percent_of_ωB97M-V's_barrier": 24, "by_ωB97M-V_it_runs": "from intermediate 1 to saddle 2", "its_parts_by_ωB97M-V_kJ_per_mol": {"energy_in_a_vacuum": 111.3, "the_continuum": -38.0, "zero_point_energy": 0.9, "thermal_enthalpy": -2.2, "minus_T_times_entropy": 4.6}, "the_same_rise_by_the_structures'_B3LYP-D4_kJ_per_mol": 73.7, "the_same_rise_in_repeats_kJ_per_mol": {"ωB97M-V/def2-QZVPPD": 76.3, "ωB97M-V by Psi4": 75.8}}, "rates": [{"celsius": 25, "barrier_by_ωB97M-V_kJ_per_mol": 76.6, "log10_of_the_rate_per_second_with_1_mol_per_L_of_etchant": {"ωB97M-V": -0.6, "PBE0-D3(BJ)": 0.4, "r²SCAN-D4": 0.4, "LC-ωPBE-D3(BJ)": -1.5, "ωB97M-V in C-PCM": -2.8}}, {"celsius": 80, "barrier_by_ωB97M-V_kJ_per_mol": 77.4, "log10_of_the_rate_per_second_with_1_mol_per_L_of_etchant": {"ωB97M-V": 1.4, "PBE0-D3(BJ)": 2.3, "r²SCAN-D4": 2.3, "LC-ωPBE-D3(BJ)": 0.7, "ωB97M-V in C-PCM": -0.4}}], "net_reaction": {"about": "That bond's reaction with the neutral reagent, between separate molecules in the continuum with no explicit water, each at 1 mol/L but for water, which is pure. The form of [NH2][Zr]([OH])([OH])[OH] that is used has NH₃(Zr) and O(Zr) in place of the named form's NH₂(Zr) and OH(Zr), since none was found that is clearly lower by ωB97M-V. Against eight measured equilibria, ωB97M-V's net reactions are 28 kJ/mol (109%) too favourable for the four in which HF replaces a borate's OH, and 6 (47%) off on average for the rest. Against the NBS tables (Wagman et al., J. Phys. Chem. Ref. Data 11, Suppl. 2, 1982), ωB97M-V in SMD hydrates a lone HF 14 kJ/mol (43%) too weakly, and a water 4 kJ/mol (16%) too strongly, which by itself makes the side with HF too high.", "smiles": "F + [OH][Zr]([OH])([OH])[NH][Zr]([F])([F])[F] >> [F][Zr]([F])([F])[F] + [NH2][Zr]([OH])([OH])[OH]", "free_energy_at_25_C_kJ_per_mol": {"ωB97M-V": -104.8, "PBE0-D3(BJ)": -102.2, "r²SCAN-D4": -111.2, "LC-ωPBE-D3(BJ)": -112.2, "CCSD(T)": -118.6, "ωB97M-V in C-PCM": -80.8}, "energy_without_thermal_terms_by_ωB97M-V_kJ_per_mol": -111.4}, "starts_in_the_search": 11509, "series": ["MF₃–NHM(OH)₃, in which what changes is the element M", "ZrF₃–NHZr(OH)₃ with each etchant"], "structures_ang": {"the separate cluster": ["O 0.910 1.630 2.292", "Zr 0.044 0.120 1.326", "O 1.282 -1.317 0.774", "O -1.541 -0.437 2.387", "N -0.583 0.780 -0.550", "Zr -0.047 -0.054 -2.295", "F 1.909 0.024 -2.418", "F -0.896 0.964 -3.727", "F -0.626 -1.928 -2.252", "H 1.824 1.933 2.192", "H 1.152 -2.274 0.700", "H -2.240 -1.053 2.127", "H -1.188 1.612 -0.557"], "the reactants' complex": ["O 0.829 1.979 -0.997", "Zr -0.673 0.705 -1.499", "O -2.126 1.820 -0.686", "O -1.351 0.471 -3.346", "N -1.216 -0.815 0.008", "Zr -0.362 -0.531 2.161", "F -1.267 1.291 1.972", "F -1.916 -1.568 2.849", "F 0.260 -0.058 4.018", "F 2.696 -1.134 -0.009", "O 0.883 -2.057 1.791", "O 1.404 0.640 1.296", "O 1.058 -0.722 -1.822", "H 0.633 2.924 -0.906", "H -2.095 1.901 0.286", "H -1.042 0.879 -4.168", "H -2.237 -0.820 0.105", "H 1.613 -1.980 1.141", "H -0.955 -1.758 -0.292", "H 1.219 1.318 0.597", "H 2.030 -0.001 0.836", "H 0.857 -1.570 -2.246", "H 1.757 -0.914 -1.088"], "saddle 1": ["O -2.071 -2.121 1.111", "Zr -0.173 -1.478 0.994", "O 0.425 -1.685 2.912", "O 0.649 -3.090 0.151", "N -0.372 -0.475 -1.076", "Zr 0.150 1.647 -1.623", "F 2.031 0.932 -1.622", "F -1.605 2.053 -0.738", "F 0.789 3.508 -1.252", "F 0.977 2.024 1.411", "O -0.261 1.658 -3.538", "O 1.817 -0.270 0.884", "O -1.042 0.583 1.598", "H -2.826 -1.659 1.499", "H 1.162 -1.259 3.371", "H 0.773 -3.408 -0.752", "H 0.151 -1.082 -1.718", "H -1.057 1.992 -3.978", "H -1.358 -0.615 -1.326", "H 1.604 0.686 1.164", "H 2.150 -0.157 -0.026", "H -0.270 1.252 1.622", "H -1.644 0.965 0.934"], "intermediate 1": ["O 0.952 2.603 -1.216", "Zr -0.229 1.000 -1.403", "O -1.468 -0.947 -1.165", "O -2.028 1.781 -1.919", "N 1.193 -0.396 -0.276", "Zr 1.061 -1.560 1.700", "F 0.857 -2.752 3.320", "F 1.891 -3.100 0.670", "F -0.813 -2.116 1.053", "F 2.880 -0.901 2.237", "O 0.184 0.114 2.583", "O 0.398 0.420 -3.210", "O -1.006 1.411 0.719", "H 1.015 3.271 -0.521", "H -1.314 -1.456 -0.327", "H -2.894 1.665 -1.504", "H 2.044 0.173 -0.194", "H 0.662 0.716 3.171", "H 1.436 -1.103 -0.979", "H 0.143 -0.272 -3.833", "H -2.428 -0.856 -1.266", "H -0.571 0.928 1.504", "H -1.964 1.376 0.856"], "saddle 2": ["O 2.300 2.034 -0.293", "Zr 0.610 1.007 -0.705", "O 1.480 -0.859 -0.487", "O -1.280 -0.270 -1.202", "N -0.219 1.241 1.194", "Zr -1.122 -1.858 2.468", "F -2.408 -0.326 2.593", "F -0.587 -1.493 4.373", "F -1.784 -3.659 2.948", "F -1.882 -2.108 0.564", "O 0.723 -1.995 1.808", "O 1.273 0.485 -2.961", "O -0.410 2.412 -1.776", "H 2.399 2.994 -0.363", "H 1.589 -1.508 -1.196", "H -2.091 0.219 -1.409", "H 0.283 1.601 2.006", "H 1.049 -1.593 0.953", "H -1.193 1.099 1.460", "H 1.340 1.218 -3.594", "H 2.071 -0.052 -3.089", "H -1.536 -0.991 -0.571", "H -0.609 2.401 -2.721"], "the products' complex": ["O 0.724 -1.710 -0.825", "Zr 0.850 -1.296 1.117", "O 2.168 -2.382 2.176", "O 2.062 0.371 0.787", "N -0.637 -3.156 1.492", "Zr -0.958 2.127 -1.734", "F -0.041 2.455 -3.497", "F -1.278 1.750 0.243", "F -0.847 4.093 -1.306", "F -0.889 0.112 -2.074", "O 1.228 1.969 -1.046", "O -2.867 2.223 -2.344", "O -0.613 -0.248 1.984", "H 0.152 -1.119 -1.363", "H 2.093 -2.562 3.125", "H 2.397 0.882 1.539", "H -0.264 -4.040 1.134", "H -3.461 2.985 -2.371", "H -0.828 -3.306 2.487", "H 1.920 2.007 -1.722", "H 1.565 1.343 -0.309", "H -1.546 -3.020 1.042", "H -0.931 0.521 1.465"]}, "run_times": ["search by a learned potential (OrbMol-v2) plus a model of solvation, 8 runs (10 to 23 atoms): 28 to 2,685 s each on 16 vCPUs (AMD EPYC, Intel Xeon).", "convergence of saddles, with the descents to their ends, by B3LYP-D4 in C-PCM water, in PySCF, 3 runs (23 atoms): 412 to 1,253 s each on 8 vCPUs (AMD EPYC, Intel Xeon).", "relaxation of the lowest candidates by B3LYP-D4 in C-PCM water, in PySCF, 5 runs (13 to 23 atoms): 101 to 701 s each on 8 vCPUs (AMD EPYC, Intel Xeon).", "vibrations by B3LYP-D4 in C-PCM water, in PySCF, 8 runs (13 to 23 atoms): 264 to 1,355 s each on 16 vCPUs (AMD EPYC, Intel Xeon).", "def2-TZVPD single points in PySCF, in four functionals in SMD water, and in ωB97M-V also in C-PCM and a vacuum, 7 runs (23 atoms): 566 to 905 s each on 8 vCPUs (AMD EPYC, Intel Xeon).", "relaxation of the lowest candidates by B3LYP-D4 in C-PCM water, in PySCF, 4 runs (2 to 10 atoms): 12 to 149 s each on 4 vCPUs (AMD EPYC, Intel Xeon).", "vibrations by B3LYP-D4 in C-PCM water, in PySCF, 4 runs (2 to 10 atoms): 7 to 144 s each on 4 vCPUs (AMD EPYC, Intel Xeon).", "search by a learned potential (OrbMol-v2) plus a model of solvation, 3 runs (2 to 10 atoms): 11 to 226 s each on 4 vCPUs (AMD EPYC).", "ωB97M-V/def2-QZVPPD single point in SMD water, in PySCF, 5 runs (23 atoms): 247 to 386 s each on 16 vCPUs (AMD EPYC, Intel Xeon).", "def2-TZVPD single points in PySCF, in four functionals in SMD water, and in ωB97M-V also in C-PCM and a vacuum, 5 runs (2 to 13 atoms): 11 to 357 s each on 4 vCPUs (AMD EPYC, Intel Xeon).", "ωB97M-V/def2-QZVPPD single point in SMD water, in PySCF (13 atoms): 169 s on 8 vCPUs (AMD EPYC).", "ωB97M-V/def2-QZVPPD single point in SMD water, in PySCF (10 atoms): 50 s on 4 vCPUs (AMD EPYC)."]}